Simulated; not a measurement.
{"formula": "H2TeO4", "space_group": "Pc", "property": "refractive index and optical absorption", "method": {"name": "r²SCAN+rVV10 by independent particles, moved to HSE06's gap, without excitons, local fields, phonons or spin–orbit coupling", "program": "dft", "known_error": "In our tests on 54 crystals with direct gaps over 1.2 eV, it missed the refractive index measured below the gap by 3% on average, while Abbe numbers were about a quarter too high, and absorption near the edge was often only half the measured."}, "notes": ["Local fields would lower the index and the absorption most for light polarised perpendicular to its layers. In our tests on four layered semiconductors, that index less the one within the layers was 0.2 to 0.6 too high, so a large birefringence may be half the real one, and a small one many times too small or of the wrong sign. If p, d or f levels of Te form a band edge, spin–orbit coupling mixes them, which can brighten a weak or forbidden transition, though not one that parity forbids, and can shrink the spread between polarisations.", "The onsets share the error of HSE06's gap. In our tests on 150 semiconductors to which it gave 1 to 4 eV, HSE06 missed the measured gap by 0.3 eV on average, and was up to about 1 eV too narrow in ionic ones.", "The remaining notes are on the crystal's structure and ground state.", "The gap in r²SCAN+rVV10 is typically 20 to 30% too narrow, by our tests."], "caution": "The crystal's structure or ground state is in some doubt; see the notes after the results.", "structure": {"cell": {"a": 5.722, "b": 4.855, "c": 5.223, "beta": 113.4}, "sites": [["H", "2a", 0, 0.0132, 0], ["H", "2a", 0.2137, 0.449, 0.7239], ["Te", "2a", 0.6054, 0.2494, 0.7185], ["O", "2a", 0.2646, 0.3891, 0.5739], ["O", "2a", 0.4922, 0.0645, 0.365], ["O", "2a", 0.7199, 0.4402, 0.0679], ["O", "2a", 0.9429, 0.1101, 0.8208]], "relaxed_in": "r²SCAN+rVV10", "starting_structure": "a calculated one from the Materials Project"}, "values": {"refractive_index_at_long_wavelengths": 1.83, "electronic_permittivity": 3.34, "refractive_index_at_589_nm": 1.86, "refractive_index_at_589_nm_by_polarisation": {"at 13° from a": 1.84, "along b": 1.85, "at 11° from c": 1.89}, "birefringence_at_long_wavelengths": 0.043, "birefringence_at_589_nm": 0.044, "abbe_number": 37, "onset_of_direct_absorption_at_1_per_μm_eV": 4.37, "onset_above_band_gap_eV": 0.56, "onset_of_direct_absorption_at_10_per_μm_eV": 4.88, "direct_absorption_at_589_nm_per_μm": 0, "efficiency_of_an_ideal_solar_cell_0.5_μm_thick_by_direct_absorption_percent": 0.0}, "ground_state": {"method": "r²SCAN+rVV10", "program": "dft", "energy_above_hull_meV_per_atom": 7, "magnetic_order": "none"}, "notes_on_the_results": {"notes": ["Every transition is moved up by 1.18 eV, which makes the least direct gap 3.81 eV, as in HSE06. That is also its band gap.", "The transition across r²SCAN+rVV10's least direct gap, at Γ, is weak: its Kane energy 2|p|²/m is 0.04 eV, as a mean over polarisations. The first transition at that point whose mean Kane energy is 1 eV or more lies 0.54 eV higher.", "Direct absorption that is under 1 per μm, but can still matter in a thick piece, begins at the least direct gap of 3.81 eV.", "Some polarisation reaches 1 per μm at 4.35 eV, and at 4.61 eV all of them do, a spread of 0.26 eV. The first polarisation lies along b and the last at 54° from a, 90° apart.", "Up to 11 eV, the mean ε₂, smoothed by 0.1 eV, has peaks of 1.6 at 7.1 eV and 1.3 at 8.7 eV.", "The remaining notes are on the crystal's structure and ground state.", "The crystal lies 7 meV per atom above another structure of this formula, one from the Materials Project in space group P2_1/c."]}, "run_times": {"this_property": ["HSE06 single point with band energies (14 atoms, 80 k-points, bands at 4 k-points): 13 s on 16 vCPUs (AMD EPYC).", "r²SCAN+rVV10 single point with independent-particle optics (14 atoms, 120 k-points, 60-point k-mesh for the optics, 76 bands, k·p interpolation between the k-points): 29 s on 4 vCPUs (Intel Xeon).", "r²SCAN+rVV10 single point with independent-particle optics (14 atoms, 120 k-points, 1 k-point for the optics, 21 empty bands): 23 s on 4 vCPUs (Intel Xeon).", "Together these used 6.9 vCPU-minutes."]}}